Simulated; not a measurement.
{"formula": "Ti2GeO6", "space_group": "Ibam", "property": "relaxed structure and formation energy", "method": {"name": "r²SCAN", "program": "dft", "known_error": "On oxides and halides in our tests, it missed measured formation enthalpies by 0.07 eV per atom and volumes by 1% on average. Its competing phases and elements may have used any of our builds. Put on one zero, their energies agreed within 0.13 meV per atom in nine of ten, but about one magnetic run in fifty ended in another state."}, "notes": ["The hull is built from a list of measured and predicted phases of these elements, in the same method. Most of those were relaxed by a learned potential and then loosely by DFT, which in a few left the potential's cell as it was.", "In our tests the cohesive energies of 22 transition metals missed by 0.4 eV per atom on average, and a compound carries its elements' errors in proportion.", "A label such as O1 counts that element's sites, in the structure's order.", "The formation energy is relative to ω-Ti (lower in r²SCAN than its usual form), diamond Ge and O₂ molecules.", "In a wide-gap oxide of Ti, V, Nb, Ta, Mo or W, the gap in r²SCAN is typically 0 to 15% below the measured edge of absorption, by our tests."], "structure": {"cell": {"a": 5.346, "b": 11.778, "c": 9.852}, "sites": [["Ti", "8j", 0.2305, 0.335, 0], ["Ge", "4a", 0, 0, 0.25], ["O", "8j", 0.0996, 0.7023, 0], ["O", "16k", 0.1903, 0.0852, 0.3502]], "relaxed_in": "r²SCAN", "before_relaxation": {"source": "a calculated one from the Alexandria database", "space_group": "C2/c", "cell": {"a": 11.539, "b": 12.35, "c": 5.912, "beta": 120.1}, "sites": [["Ti", "8f", 0.2441, 0.0839, 0.1932], ["Ge", "4e", 0, 0.7458, 0.25], ["O", "8f", 0.0989, 0.1723, 0.0237], ["O", "8f", 0.1033, 0.3362, 0.6819], ["O", "8f", 0.2404, 0.0146, 0.4634]]}}, "values": {"formation_energy_eV_per_atom": -2.705, "energy_above_hull_meV_per_atom": 119, "cohesive_energy_eV_per_atom": 6.07, "band_gap_eV": 4.43, "gap_is_direct": true, "least_direct_gap_eV": 4.43, "density_g_per_cm3": 2.83, "volume_Å3_per_atom": 17.23, "magnetic_order": "none", "dimensions_of_bonding": 3, "is_polar": false, "nearest_neighbours_Å": {"Ge–O": 1.74, "Ti–O": 1.8}, "neighbours": {"Ti": "4 O (2 at 1.80, 1 at 1.81 and 1 at 1.82 Å) [TiO₄ tetrahedron]", "Ge": "4 O at 1.74 Å [GeO₄ tetrahedron]", "O1": "2 Ti at 1.81 and 1.82 Å (134° apart)", "O2": "1 Ge at 1.74 Å and 1 Ti at 1.80 Å (Ge–O–Ti 155°)"}, "shortest_distances_of_other_pairs_Å": {"Ti–Ti": 3.34, "Ti–Ge": 3.45}, "lowest_mixture_of_other_formulas": [{"formula": "TiO2", "space_group": "I4_1/amd", "share_of_atoms": 0.667, "formation_energy_eV_per_atom": -3.326, "structure_is_from": "the Materials Project"}, {"formula": "GeO2", "space_group": "P4_2/mnm", "share_of_atoms": 0.333, "formation_energy_eV_per_atom": -1.818, "structure_is_from": "the Materials Project"}], "energy_above_that_mixture_meV_per_atom": 119}, "notes_on_the_results": {"notes": ["DFT reaches this structure both by itself and after a learned potential has taken the relaxation's first steps. No distortion of lower symmetry was looked for, except any that an order of spins or orbitals brings, so the crystal may be unstable against one.", "The crystal's relaxation began in space group C2/c with 18 atoms in the primitive cell, and ended within 0.03 Å of the higher symmetry of space group Ibam.", "Through its 4 O, Ti shares corners with 2 Ti (Ti–O–Ti 134°) and 2 Ge. Through its 4 O, Ge shares corners with 4 Ti.", "The TiO₂ in the mixture lies 14 meV per atom below its usual form, which is in space group P4_2/mnm (COD 9001681).", "Another structure of this formula, one from Alexandria in space group C2/c, lies 3 meV per atom above the crystal, which counts as a tie, and its volume is about 15% larger.", "No moments survive from a start with parallel spins.", "The band gap is direct, at the zone-boundary point k = (0, 1, 0). The valence bands are as high at a point near k = (0.29, 1, 0), to within 0.01 eV. Here k is in the reciprocal axes of the conventional cell."]}, "run_times": {"relaxation_and_ground_state": ["The learned potential PET-MAD, first guess at the structure, which DFT may not use (18 atoms): 17 s on 4 vCPUs (AMD EPYC).", "r²SCAN single point, 2 runs (18 atoms, 32 k-points, spin-polarised): 15 to 16 s each on 4 vCPUs (AMD EPYC).", "r²SCAN relaxation, 4 runs (18 atoms): from 6 s (36 k-points, 2 steps) to 17 s (32 k-points, 14 steps) on 16 vCPUs (AMD EPYC), summing to 46 s.", "r²SCAN relaxation (18 atoms, 18 k-points, 4 steps): 11 s on 4 vCPUs (AMD EPYC).", "r²SCAN single point with band energies, 2 runs (18 atoms, 36 k-points): 7 s (bands at 35 k-points) and 11 s (bands at 92 k-points) on 16 vCPUs (AMD EPYC).", "r²SCAN single point with band energies (18 atoms, 36 k-points, bands at 10 k-points): 9 s on 4 vCPUs (AMD EPYC).", "Together these used 22 vCPU-minutes."]}}